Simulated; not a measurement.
{"formula": "Hf3TiO8", "space_group": "I-42m", "property": "core-level binding energy in X-ray photoemission", "of": {"line": "O 1s"}, "method": {"name": "HSE06 without the valence electrons' spin–orbit coupling, with a core electron taken out of one atom in a supercell of 96 atoms, and the valence electrons relaxed (ΔSCF)", "program": "dft", "known_error": "In our tests without moments, this calculation in HSE06 missed 25 measured lines of B to Ti by 0.45 eV on average, mostly on the low side."}, "notes": ["The hole leaves the supercell charged. The DFT code adds 0.40 eV for its periodic images, with the electrons' permittivity of 4.6 to 5.2 that it gives in r²SCAN.", "Counted from the valence band's top, an energy tells as much of that top as of the atom's charge, and a spectrum that is counted from the Fermi level would lie higher.", "The sites of O are numbered as the structure lists them, and a value without a site is the mean over its atoms.", "The energies are the calculation's own, with no measured line to set their scale. In the supercell, the DFT code's search for a lower state of the electrons was off. Satellites, vibrations and surfaces are left out.", "The remaining notes are on the crystal's structure and ground state.", "In a wide-gap oxide of Ti, V, Nb, Ta, Mo or W, the gap in r²SCAN is typically 0 to 15% below the measured edge of absorption, by our tests."], "structure": {"cell": {"a": 5.012, "c": 10.408}, "sites": [["Hf", "2a", 0, 0, 0], ["Hf", "4d", 0, 0.5, 0.25], ["Ti", "2b", 0, 0, 0.5], ["O", "8i", 0.208, 0.208, 0.1572], ["O", "8i", 0.2238, 0.2238, 0.4084]], "relaxed_in": "r²SCAN", "starting_structure": "an ordered model of a disordered alloy, made by putting other elements into a structure from the Materials Project or the Crystallography Open Database and relaxing it with the learned potential PET-OMat"}, "values": {"binding_energy_from_the_valence_band_top_eV": 526.5, "binding_energy_from_the_valence_band_top_by_site_eV": {"O1": 526.47, "O2": 526.52}, "counted_from": "the valence band's top"}, "ground_state": {"method": "r²SCAN", "program": "dft", "energy_above_hull_meV_per_atom": 35, "magnetic_order": "none"}, "notes_on_the_results": {"notes": ["The same calculation in plain r²SCAN gives a mean of 527.88 eV. Part of that difference is the core's own, and alike in all of the element's crystals."]}, "run_times": {"this_property": ["HSE06 single point (12 atoms, 72 k-points): 16 s on 16 vCPUs (AMD EPYC).", "r²SCAN DFPT permittivity and Born charges with their ground state (12 atoms, 75 k-points, further k-points of its own for the field's response): 16 s on 4 vCPUs (AMD EPYC).", "pydefect, image-charge correction: 2 s on 4 vCPUs (AMD EPYC).", "HSE06 ΔSCF core-level binding energy from a ground state and a spin-polarised core-hole run, 2 runs (96 atoms, 9 k-points): 60 to 85 min each on 32 vCPUs (AMD EPYC).", "r²SCAN single point (12 atoms, 72 k-points): 8 s on 4 vCPUs (AMD EPYC).", "r²SCAN ΔSCF core-level binding energy from a ground state and a spin-polarised core-hole run, 2 runs (96 atoms, 9 k-points): 3.5 to 3.7 min each on 16 vCPUs (AMD EPYC).", "Together these used 80 vCPU-hours."]}}